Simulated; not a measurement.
{"material": "AlN, stress-free", "series": ["Wurtzites, in a cell of 48 formula units, stress-free: the host changes"], "method": "Plane-wave PAW DFT in our DFT code, with static nuclei, in a neutral periodic cell of 48 formula units, Al48N48. Structures were searched with the learned potential PET-MAD, which also proposed the steps, and relaxed on r²SCAN+rVV10's forces at the k-point (¼, ¼, ¼). Values in r²SCAN, PBEsol and LDA are each relaxed again in that functional, on its own lattice, and HSE06's are single points on the r²SCAN+rVV10 structures. Energies, gaps and charges are taken on four k-points that include Γ, after a search for lower electronic states, which also tries spin in the main method, and in the others if the gap is narrow. A gap is between the last filled and the first empty level there, a defect's included. The smooth cutoff is centred at 570 eV, or 510 eV in HSE06. The cell's size and c/a are free, and it keeps its hexagonal shape. The RPA (with screening to 400 eV) is a single point on r²SCAN's orbitals, with the r²SCAN+rVV10 structures folded back to their small cells (8×8×5 k-points for 4 atoms). Coordinations are Hoppe's effective ones, with their weighted bond lengths. Uniform reversal is a climbing elastic band on which the columns of atoms along c are held in step. The atoms are otherwise free. A barrier is its top over the starting state. That top wasn't tested for a second unstable direction, so a lower way may lie beside it. The polarisation is half the charge that a reversal moves along c, by Berry phases. Those phases, and the images' and the reversed state's energies, are at (¼, ¼, ¼). The steepest slope is the field along c at which the band's own path would run downhill throughout. Nothing is relaxed in a field, so it only estimates the intrinsic coercive field. Real films switch by nuclei and moving walls, at lower fields. The free path holds no atoms, and its barrier depends on the cell's size. It was searched with PET-MAD, on which its way between the saddles rests. The other methods have only the saddle that is highest in the main one.", "known_errors": ["The checks against measurements give mean differences, for r²SCAN+rVV10 unless another method is named. Our marks were set beforehand. A value's is in brackets, and changes between compositions or stresses have to be within 50% of their size, with 80% going the right way.", "The polarisation, against the remanent one of AlScN, AlBN, AlYN, AlGdN, GaScN and ZnMgO films: 7% off on 15 values (mark 10%); the changes are 37% off; 6 of 6 go the right way. This met our marks.", "The steepest slope of a uniform reversal's energy against its polarisation, in stress-free cells, against alloy films' coercive fields: 4.0 times as large on 9 values (mark 50%). This missed our marks. In clamped AlScN it's 6 times. Films switch by nuclei and moving walls.", "That slope's relative changes, against those of coercive fields: the changes are 39% off; 12 of 14 go the right way. This met our marks.", "Barriers have no measured values. Other dopants weren't checked, nor the effects of vacancies.", "VASP's r²SCAN+rVV10 differs by 1% on 6 barriers (of 228 meV per formula unit on average).", "In undoped crystals, on 24 barriers (of 409 meV per formula unit on average), the differences from the RPA are 3% for r²SCAN+rVV10, 4% for r²SCAN, 8% for PBEsol, 4% for LDA and 2% for HSE06.", "The free path is searched twice, the second time harder, and the lower sound one is kept. ", "Our DFT code warns that the Berry phases' mesh is coarse, but 2×2×4 k-points changed 7 polarisations by 0.2% at most.", "Another quasi-random arrangement of the dopants changed 12 uniform barriers by 4% on average, and 19 meV per formula unit at most."], "starting_state": {"r²SCAN+rVV10": {"a_A": 3.104, "c_A": 4.973, "c_over_a": 1.602, "mean_u": 0.3817, "least_and_most_buckling_of_a_column_A": [0.59, 0.59], "volume_per_cation_site_A3": 20.74, "by_element": {"Al": {"coordination": 4.0, "bond_A": 1.889, "bader_charge_e": 2.5}, "N": {"coordination": 4.0, "bond_A": 1.889, "bader_charge_e": -2.5}}}, "gap_eV": {"r²SCAN+rVV10": 4.89, "HSE06": 5.63}}, "uniform_reversal": {"by the layered hexagonal structure": {"motion": "Each buckled layer flattens, and buckles the other way.", "barrier_meV_per_formula_unit": {"r²SCAN+rVV10": 226.2, "r²SCAN": 234.8, "PBEsol": 194.5, "LDA": 194.1, "HSE06": 223.6, "RPA@r²SCAN": 243.0}, "polarisation_uC_per_cm2": {"r²SCAN+rVV10": 135.0, "r²SCAN": 134.7, "PBEsol": 133.8, "LDA": 136.0}, "steepest_slope_as_a_field_there_and_back_MV_per_cm": {"r²SCAN+rVV10": [32.1, 32.1], "r²SCAN": [32.8, 32.8], "PBEsol": [28.2, 27.9], "LDA": [28.4, 28.4]}, "reversed_state's_energy_meV_per_formula_unit": {"r²SCAN+rVV10": 0.0, "r²SCAN": 0.0, "PBEsol": 0.0, "LDA": 0.0}, "r²SCAN+rVV10": {"anions'_mean_travel_against_the_cations_A": 1.177, "effective_charge_of_an_anion_over_that_travel_e": -2.97, "images": {"charge_switched_uC_per_cm2": [0.0, 8.7, 20.1, 37.7, 64.1, 97.3, 134.4, 172.6, 205.9, 231.4, 249.4, 261.2, 269.9], "energy_meV_per_formula_unit": [0.0, 19.1, 65.4, 133.7, 201.1, 226.5, 217.6, 226.5, 201.1, 136.6, 67.3, 19.2, 0.0], "largest_force_left_eV_per_A": 0.07}}, "top": {"r²SCAN+rVV10": {"a_A": 3.26, "c_A": 4.258, "c_over_a": 1.306, "mean_u": 0.5308, "least_and_most_buckling_of_a_column_A": [-0.13, -0.13], "volume_per_cation_site_A3": 19.6, "by_element": {"Al": {"coordination": 4.3, "bond_A": 1.924, "bader_charge_e": 2.52}, "N": {"coordination": 4.3, "bond_A": 1.924, "bader_charge_e": -2.52}}}, "gap_eV": {"r²SCAN+rVV10": 3.94, "HSE06": 4.67}}}}, "lowest_free_path_found": {"search": "PET-MAD relaxed 10 paths, towards 1 reversed state. The one that was kept, by its r²SCAN+rVV10 top, began as the route by the layered hexagonal structure, taken by single columns. It has 22 high summits in PET-MAD, of which r²SCAN+rVV10 refined 1.", "barrier_meV_per_formula_unit": {"r²SCAN+rVV10": 95.0, "r²SCAN": 91.4, "PBEsol": 92.5, "LDA": 96.0, "HSE06": 92.0}, "r²SCAN+rVV10": {"barrier_eV_per_cell": 4.56, "barrier_over_the_lowest_uniform_one": 0.42, "columns_at_the_top": {"under a fifth of the way": 18, "on their way": 1, "over four fifths of the way": 5}}, "top": {"r²SCAN+rVV10": {"a_A": 3.115, "c_A": 5.033, "c_over_a": 1.615, "mean_u": 0.4355, "least_and_most_buckling_of_a_column_A": [-0.61, 0.62], "volume_per_cation_site_A3": 21.15, "by_element": {"Al": {"coordination": 3.9, "bond_A": 1.884, "bader_charge_e": 2.5}, "N": {"coordination": 3.9, "bond_A": 1.884, "bader_charge_e": -2.5}}}, "gap_eV": {"r²SCAN+rVV10": 4.4, "HSE06": 5.12}}}, "r²SCAN+rVV10_structure_at_the_top_by_the_layered_hexagonal_structure": {"cell_A": [[9.781, 0.0, 0.0], [0.0, 11.294, 0.0], [0.0, 0.0, 8.515]], "fractional_positions": {"Al": "0.0000 0.0000 0.9627; 0.1667 0.2500 0.9627; 0.0000 0.1667 0.2127; 0.1667 0.4167 0.2127; 0.0000 0.0000 0.4627; 0.1667 0.2500 0.4627; 0.0000 0.1667 0.7127; 0.1667 0.4167 0.7127; 0.0000 0.5000 0.9627; 0.1667 0.7500 0.9627; 0.0000 0.6667 0.2127; 0.1667 0.9167 0.2127; 0.0000 0.5000 0.4627; 0.1667 0.7500 0.4627; 0.0000 0.6667 0.7127; 0.1667 0.9167 0.7127; 0.3333 0.0000 0.9627; 0.5000 0.2500 0.9627; 0.3333 0.1667 0.2127; 0.5000 0.4167 0.2127; 0.3333 0.0000 0.4627; 0.5000 0.2500 0.4627; 0.3333 0.1667 0.7127; 0.5000 0.4167 0.7127; 0.3333 0.5000 0.9627; 0.5000 0.7500 0.9627; 0.3333 0.6667 0.2127; 0.5000 0.9167 0.2127; 0.3333 0.5000 0.4627; 0.5000 0.7500 0.4627; 0.3333 0.6667 0.7127; 0.5000 0.9167 0.7127; 0.6667 0.0000 0.9627; 0.8333 0.2500 0.9627; 0.6667 0.1667 0.2127; 0.8333 0.4167 0.2127; 0.6667 0.0000 0.4627; 0.8333 0.2500 0.4627; 0.6667 0.1667 0.7127; 0.8333 0.4167 0.7127; 0.6667 0.5000 0.9627; 0.8333 0.7500 0.9627; 0.6667 0.6667 0.2127; 0.8333 0.9167 0.2127; 0.6667 0.5000 0.4627; 0.8333 0.7500 0.4627; 0.6667 0.6667 0.7127; 0.8333 0.9167 0.7127", "N": "0.0000 0.0000 0.2281; 0.1667 0.2500 0.2281; 0.0000 0.1667 0.4781; 0.1667 0.4167 0.4781; 0.0000 0.0000 0.7281; 0.1667 0.2500 0.7281; 0.0000 0.1667 0.9781; 0.1667 0.4167 0.9781; 0.0000 0.5000 0.2281; 0.1667 0.7500 0.2281; 0.0000 0.6667 0.4781; 0.1667 0.9167 0.4781; 0.0000 0.5000 0.7281; 0.1667 0.7500 0.7281; 0.0000 0.6667 0.9781; 0.1667 0.9167 0.9781; 0.3333 0.0000 0.2281; 0.5000 0.2500 0.2281; 0.3333 0.1667 0.4781; 0.5000 0.4167 0.4781; 0.3333 0.0000 0.7281; 0.5000 0.2500 0.7281; 0.3333 0.1667 0.9781; 0.5000 0.4167 0.9781; 0.3333 0.5000 0.2281; 0.5000 0.7500 0.2281; 0.3333 0.6667 0.4781; 0.5000 0.9167 0.4781; 0.3333 0.5000 0.7281; 0.5000 0.7500 0.7281; 0.3333 0.6667 0.9781; 0.5000 0.9167 0.9781; 0.6667 0.0000 0.2281; 0.8333 0.2500 0.2281; 0.6667 0.1667 0.4781; 0.8333 0.4167 0.4781; 0.6667 0.0000 0.7281; 0.8333 0.2500 0.7281; 0.6667 0.1667 0.9781; 0.8333 0.4167 0.9781; 0.6667 0.5000 0.2281; 0.8333 0.7500 0.2281; 0.6667 0.6667 0.4781; 0.8333 0.9167 0.4781; 0.6667 0.5000 0.7281; 0.8333 0.7500 0.7281; 0.6667 0.6667 0.9781; 0.8333 0.9167 0.9781"}}, "run_times": ["one route's r²SCAN+rVV10 relaxations and elastic bands in our DFT code, with starts and steps from PET-MAD (96 atoms): 501 s on 4 vCPUs (AMD EPYC).", "a search for paths with PET-MAD, and its r²SCAN+rVV10 saddles in our DFT code (96 atoms): 2,261 s on 8 vCPUs (AMD EPYC).", "a search for paths with PET-MAD, and its r²SCAN+rVV10 saddles in our DFT code (96 atoms): 4,045 s on 16 vCPUs (AMD EPYC).", "r²SCAN+rVV10 single points in our DFT code, with a search for lower electronic states and Bader charges (96 atoms): 282 s on 8 vCPUs (AMD EPYC).", "the phases, bands and saddle relaxed again in r²SCAN, in our DFT code, with steps from PET-MAD (96 atoms): 298 s on 4 vCPUs (AMD EPYC).", "r²SCAN single points in our DFT code, with a search for lower electronic states (96 atoms): 53 s on 8 vCPUs (AMD EPYC).", "the phases, bands and saddle relaxed again in PBEsol, in our DFT code, with steps from PET-MAD (96 atoms): 259 s on 4 vCPUs (AMD EPYC).", "PBEsol single points in our DFT code, with a search for lower electronic states (96 atoms): 39 s on 8 vCPUs (AMD EPYC).", "the phases, bands and saddle relaxed again in LDA, in our DFT code, with steps from PET-MAD (96 atoms): 233 s on 4 vCPUs (AMD EPYC).", "LDA single points in our DFT code, with a search for lower electronic states (96 atoms): 30 s on 8 vCPUs (AMD EPYC).", "HSE06 single points in our DFT code, with a search for lower electronic states (96 atoms): 34 s on one H200.", "single point with r²SCAN, then the RPA, in our DFT code, 4 runs (2 to 4 atoms): 12 to 15 s each on one H200.", "single point with r²SCAN, then the RPA, in our DFT code (2 atoms): 13 s on one H100.", "r²SCAN+rVV10 single points in our DFT code, with a search for lower electronic states and Berry phases (96 atoms): 103 s on 8 vCPUs (AMD EPYC).", "r²SCAN single points in our DFT code, with a search for lower electronic states and Berry phases (96 atoms): 72 s on 8 vCPUs (AMD EPYC).", "PBEsol single points in our DFT code, with a search for lower electronic states and Berry phases (96 atoms): 52 s on 8 vCPUs (AMD EPYC).", "LDA single points in our DFT code, with a search for lower electronic states and Berry phases (96 atoms): 39 s on 8 vCPUs (AMD EPYC)."]}